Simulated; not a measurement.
{"reaction": "Zn(GeH3)Cl → ZnCl + GeH3", "what": "Loss of GeH3 from chloro(germyl)zinc as a radical, in the gas", "ligands": {"GeH3": "germyl"}, "about": "Each species is calculated as one uncharged molecule in vacuum, in its lowest form found, whatever its form in a real solid, liquid or vapour. Molecules are chosen to fill series, and some have never been made.", "series": ["Loss of X from ZnClX as a radical, in the gas"], "method": {"program": "The DFT code, in Gaussian basis sets, with all electrons and scalar relativity (X2C).", "structures": "Shapes, conformers and spins were searched with the learned potential OrbMol-v2. The lowest few of each spin were then relaxed in PBE0-D3(BJ), which also gave the harmonic vibrations. That used x2c-TZVPPall on C and H, and the energies' basis on other atoms.", "energies": "Single points on those structures, each with a search for lower electronic states, in x2c-TZVPPall (quadruple zeta from K on) with added diffuse functions, and with no counterpoise correction. Open shells are unrestricted, and so is a singlet where that lowers it. Each species has the spin that is lowest in ωB97M-V, which is the main method. ωB97M(2) is a double hybrid.", "CCSD(T)": "On restricted Hartree–Fock orbitals, in x2c-TZVPPall, plus MP2's change on going to x2c-QZVPPall with added diffuse functions. Hf to Hg instead have cc-pwCVTZ-PP and cc-pwCVQZ-PP, with core potentials. The valence is correlated, with any shells just under it, and the rest is frozen. It isn't extrapolated to a complete basis.", "thermal_terms": "An ideal gas at 1 bar, of rigid rotors with PBE0-D3(BJ)'s unscaled harmonic vibrations. The entropy of modes under about 100 cm⁻¹ is damped by Grimme's formula. Only one conformer counts, so entropies and free energies of floppy molecules are rough. All the methods share these terms, and the spin–orbit shift.", "charges_and_bond_orders": "Intrinsic charges and spin populations come from the DFT code's own form of intrinsic atomic orbitals, and bond orders are Wiberg–Mayer indices in similar orbitals.", "spin_orbit_coupling": "Only degenerate radicals' first-order lowering is counted, from their PBE0 orbitals, or for a free atom from the DFT code's built-in PBE atom."}, "check_against_measurements": "On 36 measured main-group bond enthalpies (nearly all to H, halogens or alkyls, and none of them to Ga or In), ωB97M-V is off by a mean of 10 kJ/mol (3.1%), and passes the marks that were set beforehand. Its changes between like molecules are 18% off, and 40 of the 40 clear ones have the right sign. The other methods' mean errors are PBE0-D3(BJ) 4.7% on 39, r²SCAN-D4 5.4% on 39, ωB97M(2) 3.3%, CCSD(T) 3.3% on 38. Cases that the two ωB97M functionals were probably fitted to don't count for those.", "check_of_the_search": "Of 139 random reactions that were searched again, with 2.5 times the effort and other random starts, 0 of 263 species and 2 of 32 saddles came out over 4 kJ/mol lower. The largest fall in a barrier was 41 kJ/mol (13%). The reaction enthalpies moved by a mean of 0.1 kJ/mol (0.04%). That leaves out 1 whose repeat hadn't ended.", "products_less_reactants": {"enthalpy_at_298_K_kJ_per_mol": {"ωB97M-V": 287.3, "PBE0-D3(BJ)": 282.2, "r²SCAN-D4": 279.2, "ωB97M(2)": 294.5, "CCSD(T)": 300.1}, "agreement": "The 5 values agree on its sign. They span 21 kJ/mol, or 7% of ωB97M-V's.", "its_parts_kJ_per_mol": {"ωB97M-V electronic energy": 294.3, "spin–orbit shift": 0.0, "PBE0-D3(BJ) zero-point energy": -9.1, "heating to 298 K": 2.1}, "PBE0-D3(BJ)_entropy_at_298_K_J_per_mol_K": 153, "ωB97M-V_Gibbs_energy_at_1_bar_kJ_per_mol": {"298 K": 242, "500 K": 209, "700 K": 178}, "D3(BJ)_dispersion's_part_of_PBE0's_value_kJ_per_mol": 4.6}, "the_broken_bond_in_PBE0-D3(BJ)": {"ligand": "GeH3", "distances_Å": {"Zn–Ge": 2.352}, "bond_order": 0.74, "relaxed_force_constant_N_per_m": 143, "ligand's_intrinsic_charge_e": -0.38, "ligand's_Bader_charge_e": -0.06, "electronic_energy_to_part_the_unrelaxed_fragments_kJ_per_mol": 291, "their_relaxation_afterwards_kJ_per_mol": {"the rest": -1, "the ligand": -2}}, "ceilings_on_the_rate": {"method": "A rough ceiling, as no path was searched: the equilibrium constant, times the rate at which the two products would rejoin if every collision of hard spheres 5 Å across did so, and at most kT/h. A barrier to rejoining, a change of spin or the need to line up makes the real rate lower, perhaps by powers of ten. It's the forward rate alone, in the high-pressure limit, so a small molecule at a reactor's pressure can be far slower, and a surface far faster. The rates aren't checked against measurements, and an error of 10 kJ/mol changes one 8-fold at 300 °C. The methods share their entropies, whose error can be tenfold too, and isn't in the spread.", "200 °C": {"log10_of_the_rate_per_s": {"ωB97M-V": -13.8, "PBE0-D3(BJ)": -13.3, "r²SCAN-D4": -12.9, "ωB97M(2)": -14.6, "CCSD(T)": -15.2}, "spread_across_methods_in_powers_of_ten": 2.3, "in_ωB97M-V": {"set_by": "the products' parting", "ΔH_kJ_per_mol": 286, "log10_of_the_prefactor_of_exp(−ΔH/RT)_per_s": 17.7}}, "300 °C": {"log10_of_the_rate_per_s": {"ωB97M-V": -8.3, "PBE0-D3(BJ)": -7.9, "r²SCAN-D4": -7.6, "ωB97M(2)": -9.0, "CCSD(T)": -9.5}, "spread_across_methods_in_powers_of_ten": 1.9, "in_ωB97M-V": {"set_by": "the products' parting", "ΔH_kJ_per_mol": 285, "log10_of_the_prefactor_of_exp(−ΔH/RT)_per_s": 17.7}}, "400 °C": {"log10_of_the_rate_per_s": {"ωB97M-V": -4.4, "PBE0-D3(BJ)": -4.1, "r²SCAN-D4": -3.8, "ωB97M(2)": -5.0, "CCSD(T)": -5.4}, "spread_across_methods_in_powers_of_ten": 1.6, "in_ωB97M-V": {"set_by": "the products' parting", "ΔH_kJ_per_mol": 284, "log10_of_the_prefactor_of_exp(−ΔH/RT)_per_s": 17.6}}}, "species": [{"species": "Zn(GeH3)Cl", "name": "chloro(germyl)zinc", "formula": "H3ClGeZn", "spin": "singlet", "starts_relaxed": {"by the learned potential": 24, "by DFT, until clearly higher": 3}, "in_PBE0-D3(BJ)": {"bonds_to_the_centre": [{"ligand": "GeH3", "count": 1, "distances_Å": {"Zn–Ge": 2.352}, "bond_order": 0.74, "relaxed_force_constant_N_per_m": 143, "ligand's_intrinsic_charge_e": -0.38}, {"ligand": "Cl", "count": 1, "distances_Å": {"Zn–Cl": 2.099}, "bond_order": 0.39, "relaxed_force_constant_N_per_m": 236, "ligand's_intrinsic_charge_e": -0.74}], "angles_degrees": {"Cl–Zn–Ge": [180]}, "centre's_charge_e": {"intrinsic": 1.12, "Bader": 0.67}, "dipole_moment_D": 2.09, "highest_filled_level_eV": -8.25, "orbital_gap_eV": 7.2, "zero_point_energy_kJ_per_mol": 63.9, "entropy_at_298_K_J_per_mol_K": 321, "strongest_harmonic_infrared_bands_[cm⁻¹,km/mol]": [[439, 75], [785, 234], [891, 63], [2135, 72], [2145, 204]], "atoms_Å": "Zn 0.000 0.000 0.000; Ge -0.846 1.106 -1.896; H -0.954 2.610 -1.649; H 0.066 0.889 -3.104; H -2.237 0.583 -2.253; Cl 0.754 -0.989 1.691"}}, {"species": "ZnCl", "name": "zinc monochloride", "formula": "ClZn", "spin": "doublet", "⟨S²⟩_in_ωB97M-V": 0.753, "starts_relaxed": {"by the learned potential": 8, "by DFT, until clearly higher": 1}, "in_PBE0-D3(BJ)": {"bonds_to_the_centre": [{"ligand": "Cl", "count": 1, "distances_Å": {"Zn–Cl": 2.141}, "bond_order": 0.5, "relaxed_force_constant_N_per_m": 191, "ligand's_intrinsic_charge_e": -0.76}], "centre's_charge_e": {"intrinsic": 0.76, "Bader": 0.58}, "centre's_intrinsic_spin_population": 0.76, "dipole_moment_D": 2.68, "highest_filled_level_eV": -6.67, "orbital_gap_eV": 3.07, "zero_point_energy_kJ_per_mol": 2.2, "entropy_at_298_K_J_per_mol_K": 244, "strongest_harmonic_infrared_bands_[cm⁻¹,km/mol]": [[376, 42]], "atoms_Å": "Zn 0.000 0.000 0.000; Cl 0.016 0.738 2.009"}}, {"species": "GeH3", "name": "germyl radical", "formula": "H3Ge", "smiles": "[GeH3]", "spin": "doublet", "⟨S²⟩_in_ωB97M-V": 0.751}], "run_times": ["search over shapes, conformers and spins, with the learned potential OrbMol-v2, 3 runs (2 to 6 atoms): 14 to 22 s each on 4 vCPUs (AMD EPYC).", "PBE0-D3(BJ) relaxations and vibrations, in the DFT code, 3 runs (2 to 6 atoms): 14 to 281 s each on 4 vCPUs (AMD EPYC).", "single points in four functionals, with PBE0's charges and bond orders, in the DFT code, 3 runs (2 to 6 atoms): 10 to 70 s each on 4 vCPUs (AMD EPYC).", "CCSD(T) in a triple-zeta basis, and MP2 in a quadruple-zeta one, in the DFT code (6 atoms): 43 s on 8 vCPUs (AMD EPYC).", "CCSD(T) in a triple-zeta basis, and MP2 in a quadruple-zeta one, in the DFT code, 2 runs (2 to 4 atoms): 9 to 16 s each on 4 vCPUs (AMD EPYC).", "PBE0-D3(BJ) single points of the two unrelaxed fragments, in the DFT code (2 atoms): 5 s on 4 vCPUs (AMD EPYC)."]}